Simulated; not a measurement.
{"formula": "Zn4Ta2O9", "space_group": "P-3c1", "property": "Bader charges", "method": {"name": "r²SCAN, with Bader's analysis of the density", "program": "our DFT code", "known_error": "In our tests on over 100 crystals, our DFT code's and VASP's mean charges of an element differed by 0.01 e in the median, and by about 0.3 e at most, in perchlorates, where our DFT code's match a calculation with all the electrons."}, "notes": ["Sites are numbered by element in the order of the structure's list, and are given only where an element's atoms differ by 0.05 e or more.", "A Bader charge is not an oxidation state: in a salt it's usually smaller, and in an alloy it also counts how the atoms share the space.", "Our own script averages the atoms' charges, and gives any maximum of the density on a bond between two like atoms of a non-metal or metalloid to those atoms.", "The values leave out spin–orbit coupling.", "The remaining notes are on the crystal's structure and ground state.", "In a wide-gap oxide of Ti, V, Nb, Ta, Mo or W, the gap in r²SCAN is typically 0 to 15% below the measured edge of absorption, by our tests."], "structure": {"cell": {"a": 5.172, "c": 14.151}, "sites": [["Zn", "4d", "1/3", "2/3", 0.0159], ["Zn", "4d", "1/3", "2/3", 0.3011], ["Ta", "4c", 0, 0, 0.1408], ["O", "6f", 0.2859, 0, 0.25], ["O", "12g", 0.022, 0.3415, 0.9158]], "relaxed_in": "r²SCAN", "starting_structure": "a calculated one from the Materials Project"}, "values": {"mean_charges_e": {"Zn": 1.39, "Ta": 2.97, "O": -1.28}, "charges_of_unlike_sites_e": {"O1": -1.32, "O2": -1.26}, "mean_basin_volumes_Å3": {"Zn": 9.0, "Ta": 9.3, "O": 12.2}}, "ground_state": {"method": "r²SCAN", "program": "our DFT code", "energy_above_hull_meV_per_atom": 31, "magnetic_order": "none"}, "run_times": {"this_property": ["Our DFT code, r²SCAN single point with Bader charges (30 atoms, 144 k-points): 14 s on 16 vCPUs (AMD EPYC)."]}}